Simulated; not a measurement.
{"material": "amorphous Si₇₂Y₂₈ oxynitride with 23% N", "nominal_atomic_percent": {"N": 14.38, "O": 48.14, "Si": 26.98, "Y": 10.49}, "how_its_cells_were_made": "The learned potential PET-MAD-S 1.6 cooled 6 melts of about 102 atoms (starting temperature 3800 to 4300 K) at 83 to 95 K/ps, with its pressure corrected to DFT's, to 45% of their starting temperature, and then to 300 K in a few ps. VASP, in r²SCAN+rVV10 without spin, then relaxed each glass's atoms and volume at 0 K. Springs kept the hot anions from pairing. So fast a quench leaves more disorder than a real glass has, and the composition may really crystallise or unmix.", "cell": "Number 1 of 6. One cell's values scatter about the glass's.", "atoms_in_the_cell": {"N": 14, "O": 48, "Si": 27, "Y": 10}, "structure": {"method": "A learned potential's quench, last relaxed in r²SCAN+rVV10 by our DFT code.", "cubic_cell_side_angstrom": 10.721, "positions_angstrom": {"N": [[3.91, 7.9, 8.56], [2.78, 9.73, 6.5], [8.06, 5.96, 0.17], [3.36, 3.65, 6.34], [6.51, 8.38, 10.68], [5.15, 6.29, 4.28], [1.2, 0.33, 4.31], [8.12, 3.58, 9.58], [5.18, 5.84, 10.06], [10.33, 6.04, 2.08], [5.66, 1.86, 2.35], [4.35, 4.0, 1.22], [5.32, 1.88, 10.03], [7.99, 2.36, 4.01]], "O": [[6.58, 10.27, 3.75], [2.83, 3.03, 9.08], [7.37, 5.23, 5.13], [3.28, 0.54, 8.82], [1.53, 1.4, 7.04], [8.06, 3.05, 6.75], [1.6, 5.12, 3.84], [7.81, 8.66, 5.71], [4.77, 10.14, 1.75], [6.46, 4.29, 2.88], [2.96, 5.46, 8.51], [4.04, 6.81, 1.62], [7.38, 10.61, 1.28], [10.08, 6.08, 4.96], [0.58, 8.74, 5.66], [7.66, 1.2, 8.61], [0.62, 0.69, 10.37], [3.01, 2.27, 3.14], [0.39, 9.82, 2.08], [9.62, 7.97, 7.5], [8.56, 3.12, 1.51], [7.17, 7.07, 8.48], [3.92, 1.16, 6.11], [8.87, 8.3, 1.37], [5.54, 2.85, 4.93], [2.63, 8.87, 3.85], [10.18, 1.45, 2.52], [5.64, 2.32, 7.49], [1.04, 4.32, 7.38], [7.62, 6.56, 2.83], [8.81, 9.7, 9.94], [3.22, 7.07, 6.01], [5.72, 10.36, 8.43], [3.17, 1.62, 0.71], [2.51, 9.3, 0.44], [5.2, 5.79, 7.2], [2.16, 5.36, 0.68], [1.09, 8.69, 8.36], [9.21, 10.19, 3.99], [10.14, 10.5, 7.34], [10.06, 1.88, 5.75], [10.47, 4.49, 10.58], [9.98, 2.18, 8.34], [10.29, 3.74, 3.61], [7.75, 0.5, 5.91], [9.48, 5.52, 8.36], [5.25, 8.28, 6.29], [0.37, 6.95, 10.34]], "Si": [[4.39, 6.28, 8.58], [3.64, 1.87, 9.85], [10.71, 5.38, 3.69], [0.59, 5.74, 0.65], [8.4, 1.96, 5.59], [6.39, 2.81, 3.59], [10.57, 0.01, 3.29], [7.81, 9.96, 4.79], [2.93, 0.51, 7.21], [0.06, 9.01, 7.18], [8.37, 2.63, 8.27], [4.0, 2.54, 1.89], [6.1, 0.13, 2.29], [6.64, 5.67, 3.8], [3.89, 5.52, 0.71], [10.66, 1.29, 7.16], [4.91, 6.69, 5.86], [1.81, 9.63, 5.03], [9.02, 4.99, 9.79], [2.56, 4.01, 7.76], [6.71, 6.84, 10.04], [9.22, 2.73, 2.91], [8.72, 6.7, 1.65], [3.73, 8.41, 6.97], [7.86, 9.25, 0.46], [4.65, 2.61, 6.24], [6.0, 1.22, 8.65]], "Y": [[10.05, 2.12, 0.0], [0.43, 9.3, 10.57], [7.61, 9.24, 8.02], [2.58, 10.49, 2.19], [4.44, 9.34, 10.26], [1.74, 2.88, 4.78], [0.79, 6.4, 8.23], [3.1, 6.76, 3.53], [6.5, 3.59, 0.52], [8.49, 6.38, 6.46]]}}, "density": {"method": "The volume that VASP's r²SCAN+rVV10 gave after the learned potential's quench.", "known_error": "It was 4% from the measured density (root mean square) in 45 oxide glasses and dense films.", "g_per_cm3": 3.52}, "thermal_conductivity": {"method": "Calculated by the harmonic theory of Allen and Feldman, in r²SCAN+rVV10 without spin, by our plane-wave PAW DFT code. That relaxed the cell's atoms again at its volume, to 0.003 eV/Å, and found its force constants by perturbation theory, at 500 eV and Γ. They were interpolated to 4×4×4 wavevectors, with the long-ranged forces of the Born charges. A mode's diffusivity sums its couplings to the others by the heat flux, and we gave that sum's delta function a Gaussian's standard deviation of 1.5 meV, which is four spacings of the lower half of the modes. The modes have Bose–Einstein statistics, and the structure is frozen at every temperature. Anharmonicity, the long free paths of sound waves, any electrons' heat and a film's interfaces are left out.", "known_error": "It usually reads low, and it failed its check on films. For about 55 bulk oxide glasses at room temperature, it gave a median 0.8 of the measured value, and 0.65 to 1.1 for eight in ten. About a quarter of those were measured as diffusivities, which we multiplied by our own heat capacities. For 19 oxide and nitride films the median was 0.8 too, but that range was 0.5 to 1.6, and it predicted the changes between one laboratory's films no better than assuming none. In–Zn and In–Ga–Zn oxides read 0.45 to 0.75, and no oxide of Hf or Zr could be checked. Other temperatures are nearly unchecked, and the cold values can be much lower still, as Si₃N₄'s was at 100 K.", "at_300_k_w_per_m_k": 0.815, "along_x_y_and_z_at_300_k_w_per_m_k": [0.839, 0.767, 0.838], "by_temperature_w_per_m_k": {"100 K": 0.392, "150 K": 0.55, "200 K": 0.665, "250 K": 0.75, "300 K": 0.815, "400 K": 0.904, "500 K": 0.961, "600 K": 0.997}}, "dielectric_response": {"method": "Perturbation theory in r²SCAN+rVV10 by our DFT code, on a shifted 2×2×2 mesh, with the ions' part from the harmonic modes at Γ. One soft mode can dominate that part in a cell.", "known_error": "These weren't themselves checked against measurements. In 356 oxide cells both constants were a median 2% above those of a method in VASP, whose static constant erred by about 25% against measured oxides. That one was 1.6 to 1.8 times too high for five of nine films with much La or Zr, and only 0.4 to 0.6 of the four highest measured constants, those of Nb₂O₅, SrTa₂O₆, LaLuO₃ and a bismuth borate.", "electronic_dielectric_constant": 3.19, "static_dielectric_constant": 9.63, "mean_born_charges_e": {"N": -2.25, "O": -1.94, "Si": 3.23, "Y": 3.75}}, "run_times": ["r²SCAN+rVV10 relaxation, perturbation theory with a field and Allen–Feldman sums in our DFT code (99 atoms): 383 s on 16 vCPUs (AMD EPYC)."]}